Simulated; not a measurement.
{"material": "amorphous SiO₂/largely crystalline HfO₂ with an oxide layer of 75% In and 25% Ge", "family": "dipole layers between amorphous silica and largely crystalline hafnia", "design": {"dopant": "Ge", "codopant": "In", "share": 75}, "added_cations_1e14_per_cm2": {"Ge": 1.81, "In": 5.44}, "method": "Learned potentials made this structure. NEP89 quenched the two films, and PET-MAD relaxed them, and then, with every mass set to 25 u, melted the middle of the stack at 5000 K, held it at 3200 K for 4.5 ps, cooled it to 1400 K in 9 ps and then to 100 K, and relaxed it. r²SCAN at 500 eV (PAW, Γ point, dipole correction) then relaxed it for up to 12 steps, towards 0.12 eV/Å. Atoms tagged 0 stayed where the potentials put them, and those tagged 2 moved as one body. The undoped stacks' and crystalline oxides' values were calculated beforehand in the DFT code, with the same PAW files. A threshold shift is the vacuum step of a blank, which is the same stack with a layer of HfO₂, less this stack's.", "check_against_measurements": "This method missed its check: for six elements, differences between mean shifts were 0.32 V off, where 0.25 was allowed and predicting no change gives 0.44. That supports a large change's direction, and not its size. The other quantities are unchecked. No measured shift was compared for Ge. No measured shift was compared for In.", "limits": "There is no silicon channel, gate metal or fixed charge, and the layer was put at the interface by hand. The potentials have no explicit long-range electrostatics. PET-MAD's energies favour large dipoles more than r²SCAN's do, so it probably exaggerates differences between layers. The slab's free faces can set its gap. The melt's height is fixed by an assumed volume for each oxide, which the added thickness mostly repeats.", "note": "This is one small glass. Its step scatters from glass to glass by 0.6 to 1.2 V, depending on the layer, so only the mean of many is a prediction. A state's shares are as the DFT code divides it among the atoms, and another division would give other shares.", "zero_of_the_shifts": "The blank only adds HfO₂ to HfO₂, which should shift nothing, yet its vacuum step lies 0.26 ± 0.05 V from that of the stack with no layer, for an unknown cause. So the zero of these shifts is unsure by about that much, and those from the blank were mostly more negative than the measured ones. This layer's mean shift is negative from the blank and positive from the stack with no layer, so the calculation doesn't show which way it moves a threshold.", "threshold_shift_of_all_cells_V": {"mean": -0.143, "standard_error": 0.076, "cells": 127, "mean_from_the_stack_with_no_layer": 0.118}, "r2SCAN": {"vacuum_step_hafnia_less_silica_eV": -1.131, "slab_gap_eV": 3.134, "highest_filled_state_shares": {"O": 0.96, "Si": 0.0, "Hf": 0.04, "Ge": 0.0, "In": 0.0}, "lowest_empty_state_shares": {"O": 0.55, "Si": 0.02, "Hf": 0.12, "Ge": 0.01, "In": 0.31}, "threshold_shift_V": -0.369, "largest_force_left_eV_per_angstrom": 0.073, "dopants": {"Ge": {"effective_coordination_number": 4.01, "oxygen_bond_angstrom": 1.756, "share_of_its_oxygens_on_Si": 0.38, "share_of_its_oxygens_on_Hf": 0.75}, "In": {"effective_coordination_number": 4.49, "oxygen_bond_angstrom": 2.114, "share_of_its_oxygens_on_Si": 0.29, "share_of_its_oxygens_on_Hf": 0.79}}, "Si_O_Si_bridges": 40, "oxygens_on_one_Si": 17, "O_O_bonds": 0}, "structure_from_the_learned_potentials": {"cell_angstrom": [10.5, 10.5, 29.0], "elements": "O Si O O O O Si O O O Si O O O Si O O Si O Si O Si O O O Si O Si Si O Si Si O O O O Si O O O O O Si O O O O O Si Si Si Si O O O O O O O O Si O O Si Si Si O O Si O Si O O Hf O Hf Hf Hf Hf O Hf O Hf Hf O O Hf O Hf O Hf O Hf O O Hf O O O Hf O Hf O O O O O O O O O O Hf O O O O O O O O O O O Hf Hf Hf O Hf O O Hf O O O O Hf O Hf O Hf O O O Ge In O Ge O O In O O O O In In In O O O O In O O", "tags": "010100001001101001000101011101000010001111011110110101011011111010010011112211221221121212112222111112212221122121222111122212211112121112222121111111111111111111111", "positions_angstrom": [[2.121, 7.28, 5.169], [6.996, 8.941, 9.698], [10.264, 1.556, 7.904], [2.423, 10.172, 14.377], [2.691, 8.242, 7.658], [8.355, 8.876, 6.723], [4.831, 10.38, 6.052], [0.05, 10.174, 5.943], [4.631, 0.407, 12.573], [6.27, 8.581, 8.291], [0.687, 0.964, 6.68], [3.172, 0.599, 9.809], [1.342, 2.292, 9.825], [10.127, 7.461, 5.54], [1.705, 0.86, 10.501], [0.096, 8.623, 7.956], [5.405, 4.219, 6.319], [4.72, 5.579, 10.04], [1.073, 3.748, 7.509], [0.381, 2.865, 8.663], [3.674, 9.359, 5.474], [9.971, 4.324, 10.972], [3.021, 3.514, 5.646], [7.465, 7.537, 10.375], [0.8, 4.905, 5.185], [0.899, 4.922, 16.262], [3.44, 4.031, 12.853], [2.601, 0.834, 15.659], [0.868, 6.426, 5.752], [2.459, 6.355, 12.155], [1.425, 3.586, 5.933], [3.498, 0.993, 8.275], [4.831, 1.484, 5.578], [4.603, 10.494, 7.645], [8.353, 9.892, 9.715], [6.742, 6.724, 6.562], [9.913, 8.779, 6.493], [4.023, 2.496, 7.877], [5.898, 9.758, 10.563], [0.979, 4.26, 11.611], [5.029, 9.209, 17.646], [9.459, 5.845, 11.052], [6.857, 8.356, 6.805], [4.208, 7.132, 10.365], [2.639, 8.931, 11.71], [9.894, 3.89, 9.412], [5.824, 5.038, 11.054], [1.055, 6.288, 7.371], [2.745, 7.497, 10.967], [8.622, 7.159, 11.466], [1.317, 7.613, 8.261], [9.585, 9.945, 10.787], [0.813, 2.128, 5.53], [0.535, 10.276, 10.125], [2.126, 0.716, 7.423], [6.797, 9.449, 13.004], [3.3, 4.733, 10.267], [6.137, 9.443, 5.809], [9.057, 3.242, 11.734], [1.576, 7.369, 9.842], [6.107, 10.488, 11.996], [9.759, 8.913, 17.445], [7.281, 4.817, 15.764], [5.452, 5.758, 6.932], [8.318, 2.011, 12.495], [3.242, 7.932, 6.141], [4.287, 6.706, 6.325], [7.234, 3.145, 13.466], [4.372, 2.923, 6.334], [5.309, 5.519, 8.539], [2.528, 4.701, 11.712], [9.613, 8.476, 11.519], [10.427, 7.481, 19.573], [6.388, 7.667, 13.799], [2.473, 3.412, 21.81], [4.223, 4.827, 22.296], [2.343, 3.807, 19.158], [9.496, 5.643, 19.094], [4.222, 10.074, 22.309], [5.977, 5.939, 22.016], [8.195, 2.373, 18.485], [9.472, 3.409, 21.814], [0.722, 4.824, 22.296], [1.835, 7.174, 20.11], [0.172, 6.11, 17.212], [2.472, 0.687, 22.013], [9.059, 0.031, 16.367], [4.222, 8.7, 23.781], [9.59, 9.392, 19.486], [7.719, 3.451, 23.769], [0.486, 0.787, 13.66], [1.455, 1.822, 15.054], [9.474, 2.158, 23.398], [2.472, 8.661, 21.826], [4.219, 3.455, 23.767], [0.724, 10.072, 22.309], [7.77, 9.685, 20.2], [4.344, 8.275, 13.693], [9.268, 0.646, 18.397], [8.469, 3.44, 15.131], [2.345, 8.569, 18.7], [7.725, 4.824, 22.299], [0.722, 6.259, 23.827], [9.187, 1.827, 13.953], [4.223, 1.016, 23.826], [5.97, 3.414, 21.812], [5.97, 8.662, 21.826], [0.846, 5.152, 20.142], [4.354, 4.504, 20.147], [0.723, 1.014, 23.828], [0.726, 3.453, 23.767], [10.2, 4.093, 15.557], [2.473, 7.406, 23.405], [2.822, 6.102, 18.825], [7.728, 6.258, 23.83], [9.472, 0.681, 22.018], [5.975, 0.687, 22.016], [7.273, 10.199, 15.905], [5.26, 5.914, 14.01], [6.595, 3.607, 18.798], [0.792, 10.089, 20.191], [9.474, 5.937, 22.012], [9.471, 8.658, 21.825], [4.223, 6.26, 23.825], [6.023, 5.551, 19.444], [7.721, 10.072, 22.311], [5.973, 2.162, 23.396], [6.41, 1.005, 18.698], [2.362, 0.566, 19.124], [7.835, 5.328, 20.289], [3.649, 2.208, 18.779], [2.474, 2.163, 23.395], [4.116, 10.444, 20.205], [2.472, 5.939, 22.011], [1.772, 0.944, 12.105], [7.908, 6.827, 12.872], [3.975, 7.52, 17.811], [7.723, 1.013, 23.831], [9.474, 7.405, 23.405], [0.723, 8.7, 23.781], [5.975, 7.408, 23.407], [1.834, 4.065, 17.272], [7.718, 8.699, 23.783], [7.762, 6.422, 18.134], [6.887, 6.225, 16.638], [5.538, 4.181, 12.866], [5.167, 7.377, 19.579], [3.498, 9.683, 13.059], [4.143, 1.285, 15.669], [2.131, 0.225, 17.1], [3.277, 6.446, 14.311], [9.422, 0.63, 11.942], [1.613, 5.615, 15.005], [6.987, 1.335, 11.816], [5.299, 5.936, 17.396], [1.022, 8.059, 16.869], [5.307, 2.368, 19.938], [5.84, 9.4, 19.596], [8.186, 2.077, 16.536], [6.913, 7.633, 15.667], [1.278, 2.168, 19.45], [10.283, 9.932, 14.915], [5.622, 0.48, 16.771], [9.463, 3.823, 18.434], [2.893, 7.681, 16.1]]}, "structure_after_r2SCAN": {"cell_angstrom": [10.5, 10.5, 29.0], "elements": "O Si O O O O Si O O O Si O O O Si O O Si O Si O Si O O O Si O Si Si O Si Si O O O O Si O O O O O Si O O O O O Si Si Si Si O O O O O O O O Si O O Si Si Si O O Si O Si O O Hf O Hf Hf Hf Hf O Hf O Hf Hf O O Hf O Hf O Hf O Hf O O Hf O O O Hf O Hf O O O O O O O O O O Hf O O O O O O O O O O O Hf Hf Hf O Hf O O Hf O O O O Hf O Hf O Hf O O O Ge In O Ge O O In O O O O In In In O O O O In O O", "tags": "010100001001101001000101011101000010001111011110110101011011111010010011112211221221121212112222111112212221122121222111122212211112121112222121111111111111111111111", "positions_angstrom": [[2.121, 7.28, 5.169], [6.942, 8.989, 9.706], [10.264, 1.556, 7.904], [2.307, 10.348, 14.373], [2.691, 8.242, 7.658], [8.355, 8.876, 6.723], [4.831, 10.38, 6.052], [0.05, 10.174, 5.943], [4.561, 0.546, 12.503], [6.27, 8.581, 8.291], [0.687, 0.964, 6.68], [3.141, 0.597, 9.803], [1.311, 2.295, 9.859], [10.127, 7.461, 5.54], [1.673, 0.844, 10.494], [0.096, 8.623, 7.956], [5.405, 4.219, 6.319], [4.693, 5.63, 10.025], [1.073, 3.748, 7.509], [0.381, 2.865, 8.663], [3.674, 9.359, 5.474], [9.914, 4.357, 10.949], [3.021, 3.514, 5.646], [7.368, 7.598, 10.43], [0.8, 4.905, 5.185], [0.694, 5.217, 16.192], [3.344, 3.948, 12.751], [2.413, 1.092, 15.593], [0.868, 6.426, 5.752], [2.458, 6.39, 12.138], [1.425, 3.586, 5.933], [3.498, 0.993, 8.275], [4.831, 1.484, 5.578], [4.603, 10.494, 7.645], [8.312, 9.918, 9.732], [6.742, 6.724, 6.562], [9.913, 8.779, 6.493], [4.023, 2.496, 7.877], [5.826, 9.852, 10.503], [0.924, 4.362, 11.548], [4.742, 9.476, 17.565], [9.321, 5.85, 11.027], [6.857, 8.356, 6.805], [4.197, 7.192, 10.345], [2.573, 8.97, 11.666], [9.855, 3.87, 9.402], [5.778, 5.099, 11.062], [1.055, 6.288, 7.371], [2.728, 7.532, 10.951], [8.535, 7.182, 11.494], [1.317, 7.613, 8.261], [9.538, 9.952, 10.806], [0.813, 2.128, 5.53], [0.481, 10.287, 10.13], [2.126, 0.716, 7.423], [6.723, 9.54, 12.93], [3.256, 4.813, 10.22], [6.137, 9.443, 5.809], [9.084, 3.248, 11.78], [1.553, 7.366, 9.838], [6.025, 10.585, 11.938], [9.42, 9.194, 17.422], [6.979, 4.942, 15.668], [5.452, 5.758, 6.932], [8.214, 2.098, 12.527], [3.242, 7.932, 6.141], [4.287, 6.706, 6.325], [7.137, 3.259, 13.378], [4.372, 2.923, 6.334], [5.309, 5.519, 8.539], [2.483, 4.744, 11.666], [9.561, 8.479, 11.53], [10.097, 7.759, 19.515], [6.232, 7.771, 13.692], [2.176, 3.719, 21.747], [3.926, 5.134, 22.232], [2.047, 4.087, 19.145], [9.204, 5.935, 18.989], [3.926, 10.381, 22.246], [5.68, 6.246, 21.952], [7.94, 2.654, 18.429], [9.175, 3.716, 21.751], [0.426, 5.131, 22.232], [1.512, 7.501, 20.034], [-0.028, 6.459, 17.066], [2.176, 0.994, 21.95], [8.824, 0.328, 16.31], [3.925, 9.007, 23.718], [9.293, 9.677, 19.434], [7.422, 3.758, 23.705], [0.352, 0.788, 13.642], [1.232, 2.002, 14.928], [9.177, 2.465, 23.334], [2.175, 8.968, 21.762], [3.922, 3.762, 23.703], [0.427, 10.379, 22.246], [7.473, 9.997, 20.141], [4.212, 8.501, 13.662], [9.007, 0.93, 18.329], [8.289, 3.659, 15.059], [2.036, 8.864, 18.604], [7.428, 5.131, 22.236], [0.426, 6.566, 23.763], [9.018, 1.841, 14.022], [3.927, 1.322, 23.763], [5.673, 3.721, 21.748], [5.674, 8.969, 21.763], [0.543, 5.442, 20.071], [4.074, 4.786, 20.08], [0.427, 1.321, 23.764], [0.429, 3.76, 23.703], [9.97, 4.4, 15.491], [2.176, 7.712, 23.342], [2.554, 6.412, 18.822], [7.432, 6.565, 23.766], [9.176, 0.988, 21.955], [5.678, 0.994, 21.952], [7.054, 10.442, 15.862], [5.058, 6.063, 13.907], [6.338, 3.882, 18.752], [0.506, 10.356, 20.127], [9.177, 6.244, 21.948], [9.174, 8.965, 21.761], [3.926, 6.567, 23.762], [5.749, 5.832, 19.359], [7.425, 10.379, 22.248], [5.676, 2.469, 23.333], [6.141, 1.288, 18.622], [2.085, 0.84, 19.067], [7.557, 5.659, 20.216], [3.358, 2.486, 18.738], [2.177, 2.47, 23.332], [3.828, 10.714, 20.136], [2.175, 6.246, 21.947], [1.768, 0.864, 12.117], [7.83, 6.883, 12.91], [3.653, 7.799, 17.74], [7.426, 1.32, 23.768], [9.178, 7.712, 23.342], [0.426, 9.007, 23.718], [5.678, 7.714, 23.344], [1.544, 4.351, 17.265], [7.422, 9.006, 23.719], [7.47, 6.591, 17.993], [6.569, 6.376, 16.515], [5.385, 4.271, 12.866], [4.913, 7.659, 19.475], [3.337, 9.899, 12.975], [3.932, 1.6, 15.608], [1.901, 0.516, 17.03], [3.117, 6.718, 14.307], [9.387, 0.629, 11.981], [1.516, 5.722, 14.911], [6.953, 1.401, 11.768], [4.978, 6.187, 17.284], [0.689, 8.468, 16.635], [5.03, 2.654, 19.861], [5.554, 9.676, 19.525], [7.955, 2.345, 16.484], [6.688, 7.8, 15.566], [0.989, 2.436, 19.399], [10.234, 9.979, 15.029], [5.385, 0.73, 16.709], [9.193, 4.111, 18.342], [2.606, 7.943, 16.016]]}, "run_times": ["melt and quench of 2 cells with the learned potential PET-MAD, 64 runs (165 atoms): 2,403 to 6,592 s each on 4 vCPUs (AMD EPYC, Intel Xeon).", "r²SCAN relaxation, 128 runs (165 atoms): 144 to 1,420 s each on 16 vCPUs (AMD EPYC, Intel Xeon).", "HSE06 single point, 4 runs (165 atoms): 436 to 690 s each on 16 vCPUs (AMD EPYC, Intel Xeon)."]}